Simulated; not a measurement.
{"formula": "SrCu2Zn", "space_group": "R-3m", "property": "Bader charges", "method": {"name": "r²SCAN, with Bader's analysis of the density", "program": "our DFT code", "known_error": "In our tests on over 100 crystals, our DFT code's and VASP's mean charges of an element differed by 0.01 e in the median, and by about 0.3 e at most, in perchlorates, where our DFT code's match a calculation with all the electrons."}, "notes": ["A Bader charge is not an oxidation state: in a salt it's usually smaller, and in an alloy it also counts how the atoms share the space.", "Our own script averages the atoms' charges, and gives any maximum of the density on a bond between two like atoms of a non-metal or metalloid to those atoms.", "Electrons between the atoms, as in an electride, count as an atom's unless the density has a maximum there."], "values": {"mean_charges_e": {"Sr": 1.34, "Cu": -0.57, "Zn": -0.2}, "mean_basin_volumes_Å3": {"Sr": 21.6, "Cu": 20.4, "Zn": 20.1}}, "structure": {"cell": {"a": 4.247, "c": 15.821}, "sites": [["Sr", "3a", 0, 0, 0], ["Cu", "6c", 0, 0, 0.1887], ["Zn", "3b", 0, 0, 0.5]], "relaxed_in": "r²SCAN", "starting_structure": "a calculated one from the Open Quantum Materials Database"}, "ground_state": {"method": "r²SCAN", "program": "our DFT code", "energy_above_hull_meV_per_atom": 0, "magnetic_order": "none"}, "run_times": {"this_property": ["Our DFT code, r²SCAN single point with Bader charges (4 atoms, 2,560 k-points): 25 s on 4 vCPUs (AMD EPYC)."]}}